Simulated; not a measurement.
{"formula": "HgO", "space_group": "P3_221", "property": "lattice thermal conductivity", "of": {"temperature_K": 600}, "method": {"name": "the phonons' Boltzmann equation with three-phonon, four-phonon and isotope scattering, and wave-like tunnelling between branches, on forces from r²SCAN+rVV10", "program": "The DFT code, phono3py 4.13 and FourPhonon 1.3, with our own scripts for the force constants", "known_error": "Our test against measurement left out runs that failed such a check."}, "notes": ["Wavevectors q are in the reciprocal axes of the conventional cell.", "The values leave out spin–orbit coupling.", "The remaining notes are on the crystal's structure and ground state.", "The gap in r²SCAN+rVV10 is typically 20 to 30% too narrow, by our tests."], "caution": "Some of these results are doubtful; see the notes after them.", "values": {"conductivity_W_per_m_K": null}, "structure": {"cell": {"a": 3.567, "c": 8.732}, "sites": [["Hg", "3a", 0.2426, 0, "2/3"], ["O", "3b", 0.537, 0, "1/6"]], "relaxed_in": "r²SCAN+rVV10", "starting_structure": "a calculated one from the Materials Project"}, "ground_state": {"method": "r²SCAN+rVV10", "program": "dft", "energy_above_hull_meV_per_atom": 0, "magnetic_order": "none"}, "notes_on_the_results": {"notes": ["The conductivity isn't settled, since much of the heat would pass by tunnelling between modes, which this method overestimates in a crystal of weakly bound layers, chains or molecules.", "The solution itself came to 0.98 W/(m K), as a mean over directions. That and the figures below may be far off, and count as no values. The force constants were fitted to the forces in 186 randomly displaced supercells, with Born charges found by perturbation theory with r²SCAN.", "By direction, the solution came to 0.79 W/(m K) in the plane of a and b, and 1.34 along c. Across weak bonds the value is the least sure: in three layered crystals, other random supercells moved it by 11 to 24%, and the ratio of the best direction to the worst by up to 37%.", "The heat capacity is 2.47 MJ/(m³ K). In displacements as large as classical thermal motion's, the cubic forces are 27% of the harmonic ones. The strongest bonds set that figure, which says little of a loosely held atom. Over all the modes, most of which carry little heat, the phonons' widths are on average 7.0% of their frequencies, and would be 3.8% without four-phonon scattering. Four-phonon collisions make 31% of the scattering of those that carry the heat.", "Half of the heat is carried by phonons below 46 cm⁻¹, and nine tenths below 434, in a spectrum that reaches 639 and whose widest gap runs from 213 to 384. Half is carried by free paths of over 2.4 nm, in modes that hold 6.3% of the heat capacity. Half is carried by phonons that are faster than 1.1 km/s, and half by those that live longer than 2.4 ps. These medians follow whichever modes still carry the heat, so more scattering can raise them.", "By frequency, in steps of 100 cm⁻¹ from zero, the shares of the heat are 80, 8, 1, 0, 6 and 5%, with 1% above 600. By branch, counted from the lowest at each wavevector, the first 6 carry 18, 19, 15, 12, 5 and 3%, and the other 12 together 27%.", "These are the 8 modes with the largest shares of the heat on this mesh of 2,023 wavevectors, each with its number of equivalent wavevectors, its frequency, speed and lifetime, and their joint share: branch 3 at q = (1/17, 0, 0), ×6, 15 cm⁻¹, 2.4 km/s, 14 ps, 2.6%; branch 2 at q = (1/17, 0, 1/7), ×6, 11 cm⁻¹, 1.3 km/s, 41 ps, 1.9%; branch 2 at q = (1/17, 0, 0), ×6, 8 cm⁻¹, 1.3 km/s, 31 ps, 1.6%; branch 1 at q = (1/17, 0, 0), ×6, 7 cm⁻¹, 1.2 km/s, 35 ps, 1.6%; branch 3 at q = (0, 0, 1/7), ×2, 14 cm⁻¹, 2.5 km/s, 21 ps, 1.3%; branch 3 at q = (0, 1/17, 1/7), ×6, 20 cm⁻¹, 2.2 km/s, 9.8 ps, 1.3%; branch 1 at q = (1/17, 0, 1/7), ×6, 9 cm⁻¹, 1.1 km/s, 40 ps, 1.3%; branch 1 at q = (0, 1/17, 1/7), ×6, 10 cm⁻¹, 1.4 km/s, 21 ps, 1.0%. The modes nearest Γ also stand for the longer waves that the mesh misses, so their shares, and those of the lowest frequencies, depend on the mesh. The four-phonon rates are sampled at random, so the lifetime and share of a mode that is scattered mostly that way can be far off.", "It would be 47% higher without four-phonon scattering, the same with one isotope of each element, and 2% lower by relaxation times, which treat every collision as resisting the flow. Tunnelling between modes gives 22% of it, or 0.21 W/(m K), which is left out of the shares of the heat above. Tunnelling isn't calculated again for any figure in grains, with one isotope or without four-phonon scattering. Our own correction for the longest sound waves, which phono3py's mesh samples poorly, gives 5% of the conductivity. In grains of 100 nm, whose walls scatter every phonon, it is 0.91 W/(m K), or 93% as much.", "At 600 K its phonons are strongly damped. Heat then also shifts their frequencies, which is left out, and can change the value by a third or more.", "A separate calculation of its harmonic spectrum, by frozen waves, found no imaginary mode at its own wavevectors."]}, "run_times": {"this_property": ["Drawing of randomly displaced supercells: 2 s on 4 vCPUs (AMD EPYC).", "r²SCAN+rVV10 single point, 164 runs: from 18 s (18 atoms, 18 k-points) to 1.9 min (30 atoms, 12 k-points) on 4 vCPUs, summing to 1.9 h.", "r²SCAN+rVV10 single point, 26 runs: from 11 s (18 atoms, 48 k-points) to 43 s (30 atoms, 20 k-points) on 16 vCPUs, summing to 8.6 min.", "r²SCAN DFPT permittivity and Born charges with their ground state (6 atoms, 144 k-points, 192-point k-mesh for the field's response in a reduced basis): 71 s on 4 vCPUs (AMD EPYC).", "phono3py and FourPhonon, phonon Boltzmann transport with three-phonon scattering and randomly sampled four-phonon processes, after a fit of force constants to given forces (6 atoms, 2,023 three-phonon q-points): 2.8 min on 16 vCPUs (AMD EPYC).", "Together these used 11 vCPU-hours."]}}